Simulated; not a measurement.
{"formula": "CuC10N2H8I2Cl2", "space_group": "P-1", "property": "electric field gradients and quadrupole couplings", "method": {"name": "r²SCAN+rVV10", "program": "dft", "known_error": "In our tests on 74 crystals, none a known magnet or with a U, 83 quadrupole couplings lay typically 10% from the measured ones, but small ones can be far off, and in four salts with nearly degenerate d orbitals Fe's Mössbauer splittings were mostly 1.6 to 3 times too large."}, "notes": ["The gradients are for atoms at rest. Vzz is the tensor's principal value of largest size. A coupling is the size of eQVzz/h, for the isotope's tabulated quadrupole moment Q (Stone, IAEA, INDC(NDS)-0833, 2021). A site's number counts its element's sites in the structure's order.", "Spin–orbit coupling is left out, which can move the gradients at and beside I. In our tests it moved some heavy elements' by next to nothing, and Bi's in Bi₂Se₃ by over half.", "The gradients are those of the magnetic state, whose order, uneven filling of the orbitals or slight distortion can give a site a gradient or an asymmetry that the structure's symmetry forbids. Where it makes a site's atoms differ, the largest is given. An NQR line leaves out the hyperfine field of that order, which would split it.", "Our tests had no ²H, and no ¹⁴N in a molecule. Where water or a CH₃, NH₃ or NH₄ group turns, a measured coupling is an average, and can be far smaller.", "The remaining notes are on the crystal's structure and ground state.", "Without a U, the gap in r²SCAN+rVV10 of a compound with moments on an open d shell can be several times too narrow.", "r²SCAN+rVV10 can choose the wrong magnetic order, or give one to a crystal that really has none."], "caution": "Some of these results are doubtful; see the notes after them.", "values": {"sites": {"N": {"Vzz_1e21_V_per_m2": -5.36, "asymmetry": 0.11, "isotope": "14N", "quadrupole_coupling_size_MHz": 2.65, "highest_NQR_line_MHz": 2.06}, "H1": {"Vzz_1e21_V_per_m2": 2.84, "asymmetry": 0.05, "isotope": "2H", "quadrupole_coupling_size_MHz": 0.196, "highest_NQR_line_MHz": 0.15}, "H2": {"Vzz_1e21_V_per_m2": 2.77, "asymmetry": 0.06, "isotope": "2H", "quadrupole_coupling_size_MHz": 0.191, "highest_NQR_line_MHz": 0.146}, "H3": {"Vzz_1e21_V_per_m2": 2.76, "asymmetry": 0.08, "isotope": "2H", "quadrupole_coupling_size_MHz": 0.19, "highest_NQR_line_MHz": 0.147}, "H4": {"Vzz_1e21_V_per_m2": 2.74, "asymmetry": 0.09, "isotope": "2H", "quadrupole_coupling_size_MHz": 0.189, "highest_NQR_line_MHz": 0.146}, "Cu": {"Vzz_1e21_V_per_m2": -6.83, "asymmetry": 0.01, "Vzz_axis": "at 90° to its shortest bond (to N)", "isotope": "63Cu", "quadrupole_coupling_size_MHz": 36.3, "highest_NQR_line_MHz": 18.2}, "C1": {"Vzz_1e21_V_per_m2": 3.1, "asymmetry": 0.06}, "C2": {"Vzz_1e21_V_per_m2": -3.01, "asymmetry": 0.97}, "C3": {"Vzz_1e21_V_per_m2": 3.69, "asymmetry": 0.14}, "C4": {"Vzz_1e21_V_per_m2": -2.85, "asymmetry": 0.95}, "C5": {"Vzz_1e21_V_per_m2": -2.75, "asymmetry": 0.02}, "I": {"Vzz_1e21_V_per_m2": 115, "asymmetry": 0.07, "isotope": "127I", "quadrupole_coupling_size_MHz": 1920, "highest_NQR_line_MHz": 576}, "Cl": {"Vzz_1e21_V_per_m2": 12.0, "asymmetry": 0.39, "isotope": "35Cl", "quadrupole_coupling_size_MHz": 23.7, "highest_NQR_line_MHz": 12.1}}}, "structure": {"cell": {"a": 4.003, "b": 8.353, "c": 10.055, "alpha": 91.06, "beta": 93.93, "gamma": 99.29}, "sites": [["N", "2i", 0.0341, 0.1717, 0.8649], ["H", "2i", 0.0874, 0.5087, 0.608], ["H", "2i", 0.1297, 0.4488, 0.1716], ["H", "2i", 0.1559, 0.6745, 0.0087], ["H", "2i", 0.2144, 0.0276, 0.7265], ["Cu", "1a", 0, 0, 0], ["C", "2i", 0.0458, 0.5622, 0.1964], ["C", "2i", 0.0604, 0.6856, 0.1059], ["C", "2i", 0.0709, 0.413, 0.6794], ["C", "2i", 0.1426, 0.1452, 0.7444], ["C", "2i", 0.163, 0.264, 0.6493], ["I", "2i", 0.3089, 0.217, 0.4582], ["Cl", "2i", 0.4208, 0.1569, 0.1343]], "relaxed_in": "r²SCAN+rVV10", "starting_structure": "a measured one from the Crystallography Open Database"}, "ground_state": {"method": "r²SCAN+rVV10", "program": "dft", "energy_above_hull_meV_per_atom": 301, "magnetic_order": "antiferromagnetic"}, "notes_on_the_results": {"notes": ["By Löwdin's projections, Cu's d orbitals hold 9.38 electrons, and dxy + dx²−y² − (dxz + dyz)/2 − dz² is −0.52, with z along the axis of Vzz. These counts move charge from anions to cations, so they compare only between sites with like neighbours, and to about 0.03 electron. A positive imbalance makes Vzz more positive, but uneven p orbitals, which aren't counted, often outweigh it.", "Where the asymmetry is near 1, Vzz's sign and axis say little."]}, "run_times": {"this_property": ["r²SCAN+rVV10 single point with electric field gradients (50 atoms, 80 k-points, spin-polarised): 84 s on 16 vCPUs (AMD EPYC).", "r²SCAN+rVV10 single point (50 atoms, 80 k-points, spin-polarised): 2.3 min on 16 vCPUs (AMD EPYC).", "Together these used 59 vCPU-minutes."]}}